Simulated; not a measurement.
{"formula": "Pd6Sb2Se", "space_group": "P-62m", "property": "orbital make-up of the electronic states", "method": {"name": "r²SCAN, with Löwdin's projections of the states", "program": "our DFT code", "known_error": "In our tests on 61 crystals, our DFT code and VASP agreed within 0.05 eV on a centre and 1 point on a share nine times in ten, but another choice of orbitals often changes a share by 10 to 60% of itself, and typically moves a centre by 0.1 eV, or by 0.3 for an early metal's d and 0.7 for a metal's p."}, "notes": ["Our DFT code projects the states on free atoms' orbitals, made orthogonal by Löwdin's method, and our own script averages over energy, so counts and shares are approximate.", "A shell's centre is the mean energy of the middle 80% of its filled states, over all its element's atoms, and its marks are the means around their 10% and 90% points. Its count includes its share of the bonds, so a formally empty shell has one too.", "Energies are from the Fermi level, and states are counted down to −12 eV, or −17 for Sb 5s, Sb 5p and Se 4p. A shell may have gaps between its marks, so its centre is a mean and needn't be a level. Weight in a distant band can pull a mark far out, and the centre too.", "Densities of states are of both spins, and are converged to about 5%, except beside narrow peaks and in dips. Those at the Fermi level are averaged over about 0.1 eV, so beside a steep edge they take in its tail.", "The rest of the states lies in shells that aren't named, such as most elements' outer s, or in no orbital, as between the atoms. Most metals' empty p shells aren't projected on, so their neighbours' counts and shares take in part of that weight.", "These states are calculated without spin–orbit coupling, which would split Sb 5p and Se 4p."], "values": {"filled_shells": {"Pd 4d": {"electrons_per_atom": 9.3, "centre_eV": -3.1, "lower_mark_eV": -5.2, "upper_mark_eV": -1.6}, "Sb 5s": {"electrons_per_atom": 1.6, "centre_eV": -10.3, "lower_mark_eV": -11.9, "upper_mark_eV": -2.7}, "Sb 5p": {"electrons_per_atom": 3.2, "centre_eV": -4.63, "lower_mark_eV": -6.7, "upper_mark_eV": -0.9}, "Se 4p": {"electrons_per_atom": 4.3, "centre_eV": -5.02, "lower_mark_eV": -6.9, "upper_mark_eV": -0.9}}, "states_at_the_fermi_level_per_eV_per_atom": 0.65, "mean_states_per_eV_per_atom_in_ranges_from_the_fermi_level": {"−1.5 to 0 eV": 0.45, "−0.3 to 0 eV": 0.58, "0 to 0.3 eV": 0.56, "0 to 1.5 eV": 0.39}, "shares_at_the_fermi_level_percent": {"Pd 4d": 49, "Sb 5p": 22, "Se 4p": 14, "Sb 5s": 5, "the rest": 10}, "states_at_the_fermi_level_per_eV_per_atom_of_its_element": {"Pd 4d": 0.48, "Sb 5s": 0.15, "Sb 5p": 0.64, "Se 4p": 0.8}}, "structure": {"cell": {"a": 7.348, "c": 3.272}, "sites": [["Pd", "3f", 0.2856, 0, 0], ["Pd", "3g", 0.6201, 0, 0.5], ["Sb", "2c", "1/3", "2/3", 0], ["Se", "1b", 0, 0, 0.5]], "relaxed_in": "r²SCAN", "starting_structure": "a calculated one from the Alexandria database"}, "ground_state": {"method": "r²SCAN", "program": "our DFT code", "energy_above_hull_meV_per_atom": 116, "magnetic_order": "none"}, "notes_on_the_results": {"notes": ["Within 1.5 eV of the Fermi level the density of states, per eV and atom and averaged over about 0.1 eV, is highest (1.07) at the lower end of that range. Within 1.5 eV of the Fermi level it is lowest (0.26) at −0.85 eV."]}, "run_times": {"this_property": ["Our DFT code, r²SCAN single point with density of states (9 atoms, 396 k-points, 2,420-point k-mesh for the density of states): 21 s on 16 vCPUs (AMD EPYC)."]}}